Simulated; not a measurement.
{"formula": "Zn2Mn3O8", "space_group": "P6_3mc", "property": "lattice thermal conductivity", "of": {"temperature_K": 300}, "method": {"name": "the phonons' Boltzmann equation with three-phonon, four-phonon and isotope scattering but none by spins, and wave-like tunnelling between branches, on forces from r²SCAN+U", "program": "The DFT code, phono3py 4.13 and FourPhonon 1.3, with our own scripts for the force constants", "known_error": "In our test of r²SCAN near 300 K on 44 crystals that are bonded in three dimensions, it lay typically 13% above single crystals' measured values and 50% above polycrystals', and one in ten was off by a factor of 2. None of those was a metal or a magnet, or held hydrogen."}, "notes": ["The conductivity is a mean over directions, for the perfect lattice as it is at 0 K, whether or not that survives to this temperature.", "The force constants were fitted to the forces in 54 randomly displaced supercells, with Born charges found by perturbation theory with PBEsol+U, on the crystal as relaxed in that, with a U of 3.9 eV on Mn.", "The forces are those of the ferromagnetic state that was calculated, at 0 K. Heat that the spins carry is left out, and so is their scattering of phonons. That scattering would lower the lattice's part, above all where the spins are disordered. In our test at 300 K, MnF₂, MnO and MnTe, and NiO and Fe₂O₃ with a U, came out at 0.7 to 1.4 times their measured conductivities, but Cr₂O₃ at 3.4 times.", "The strongest bonds set the cubic forces' share, which says little of a loosely held atom.", "The carriers' medians are weighted by the heat that each mode carries, and that of the free path needn't be the product of the other two. These medians follow whichever modes still carry the heat, so more scattering can raise them.", "Branches are counted from the lowest at each wavevector.", "The phonons' mesh has 245 wavevectors, and a listed mode's share of the heat is that of all its equivalent wavevectors together. The modes nearest Γ also stand for the longer waves that the mesh misses, so their shares, and those of the lowest frequencies, depend on the mesh.", "Tunnelling between branches is in the conductivity, and is left out of the shares of the heat and of the medians.", "The crystal is taken as perfectly ordered, and any mixing of its elements on one kind of site, as in a solid solution, would usually lower the conductivity, and greatly if their masses differ widely.", "An element's sites are numbered in the order in which the structure lists them.", "The heat capacity and the diffusivity too are the vibrations' alone.", "Wavevectors q are in the reciprocal axes of the conventional cell.", "The remaining notes are on the crystal's structure and ground state.", "In our tests on oxides, the gap in r²SCAN with a U missed measured ones by 0.5 eV on average, and was about as often too wide as too narrow.", "r²SCAN+U can choose the wrong magnetic order, or give one to a crystal that really has none."], "caution": "The crystal's structure or ground state is in some doubt; see the notes after the results.", "values": {"conductivity_W_per_m_K": 13, "conductivity_by_axis_W_per_m_K": {"a": 16, "b": 16, "c": 8.8}, "isotopically_pure_conductivity_W_per_m_K": 14, "conductivity_in_100_nm_grains_W_per_m_K": 7.5, "conductivity_by_axis_within_one_100_nm_grain_W_per_m_K": {"a": 9.0, "b": 9.0, "c": 4.5}, "frequency_below_which_heat_is_carried_in_100_nm_grains_cm-1": {"50%": 93, "90%": 276}, "percent_of_heat_by_the_lowest_three_branches_in_100_nm_grains": 57, "lattice_thermal_diffusivity_mm2_per_s": 4.6, "isochoric_heat_capacity_MJ_per_m3_K": 2.94, "heat_carriers": {"median_free_path_nm": 69, "median_speed_km_per_s": 3.6, "median_lifetime_ps": 16, "percent_of_heat_capacity_that_carries_half_the_heat": 0.7}, "frequency_below_which_heat_is_carried_cm-1": {"50%": 79, "90%": 242}, "percent_of_heat_by_frequency_cm-1": {"0 to 50": 26, "50 to 100": 45, "100 to 150": 16, "150 to 200": 2, "200 to 250": 3, "250 to 300": 4, "300 to 350": 2, "over 350": 3}, "percent_of_heat_by_branch": {"1": 20, "2": 28, "3": 24, "4": 5, "5": 8, "6": 1, "7 to 78": 14}, "modes_that_carry_the_most_heat": [{"branch": 3, "at": "q = (1/7, 0, 0)", "equivalent_wavevectors": 6, "frequency_cm-1": 75, "speed_km_per_s": 7.5, "lifetime_ps": 28, "percent_of_heat": 8.9}, {"branch": 2, "at": "q = (1/7, 0, 0)", "equivalent_wavevectors": 6, "frequency_cm-1": 42, "speed_km_per_s": 4.2, "lifetime_ps": 76, "percent_of_heat": 7.8}, {"branch": 3, "at": "q = (1/7, 0, 1/5)", "equivalent_wavevectors": 12, "frequency_cm-1": 83, "speed_km_per_s": 7.0, "lifetime_ps": 16, "percent_of_heat": 7.2}, {"branch": 1, "at": "q = (1/7, 0, 1/5)", "equivalent_wavevectors": 12, "frequency_cm-1": 43, "speed_km_per_s": 3.6, "lifetime_ps": 49, "percent_of_heat": 6.0}, {"branch": 2, "at": "q = (1/7, 0, 1/5)", "equivalent_wavevectors": 12, "frequency_cm-1": 47, "speed_km_per_s": 4.0, "lifetime_ps": 38, "percent_of_heat": 5.5}, {"branch": 3, "at": "q = (0, 0, 1/5)", "equivalent_wavevectors": 2, "frequency_cm-1": 44, "speed_km_per_s": 6.1, "lifetime_ps": 67, "percent_of_heat": 3.6}, {"branch": 2, "at": "q = (1/7, 0, 2/5)", "equivalent_wavevectors": 12, "frequency_cm-1": 64, "speed_km_per_s": 3.5, "lifetime_ps": 36, "percent_of_heat": 3.2}, {"branch": 2, "at": "q = (1/7, 1/7, 1/5)", "equivalent_wavevectors": 12, "frequency_cm-1": 75, "speed_km_per_s": 3.9, "lifetime_ps": 19, "percent_of_heat": 2.2}], "heat_capacity_weighted_anharmonic_linewidth_percent_of_frequency": 1.0, "cubic_forces_at_classical_thermal_displacements_percent_of_harmonic": 14, "four_phonon_percent_of_heat_carrying_phonons_scattering": 4, "tunnelling_percent_of_conductivity": 3}, "structure": {"cell": {"a": 5.756, "c": 9.234}, "sites": [["Zn", "2b", "1/3", "2/3", 0], ["Zn", "2b", "1/3", "2/3", 0.3861], ["Mn", "6c", 0.1636, 0.8364, 0.6742], ["O", "2a", 0, 0, 0.0688], ["O", "2b", "1/3", "2/3", 0.7821], ["O", "6c", 0.158, 0.842, 0.2768], ["O", "6c", 0.482, 0.518, 0.5561]], "relaxed_in": "r²SCAN+U (U = 1.7 eV on Mn)", "starting_structure": "a calculated one from the Materials Project"}, "ground_state": {"method": "r²SCAN+U", "program": "dft", "energy_above_hull_meV_per_atom": 14, "magnetic_order": "ferromagnetic"}, "notes_on_the_results": {"notes": ["The conductivity would be 4% higher without four-phonon scattering, and unchanged in the relaxation-time approximation.", "Our own correction for the longest sound waves, which phono3py's mesh samples poorly, gives 17% of the conductivity.", "The grains' walls are taken to scatter every phonon. The conductivity in grains includes 0.36 W/(m K) of tunnelling, which was calculated again with the walls' scattering added to the modes' widths. The values by axis within one grain include tunnelling.", "By the fitted force constants, the lowest optical mode at Γ is 79 cm⁻¹, moving the atoms mostly perpendicular to c, with 49% of its kinetic energy on Mn, 31% on O (12% on O3 and 11% on O4) and 21% on Zn (15% on Zn1); and the lowest mode of the waves that double the cell, at A, is 50 cm⁻¹, moving the atoms mostly perpendicular to c, with 41% of its kinetic energy on Mn, 30% on Zn (16% on Zn1 and 14% on Zn2) and 29% on O (11% on O3 and 11% on O4). A mode can be low because its atoms are heavy, so these shares needn't show which atom is held most loosely.", "A separate calculation of its harmonic spectrum, by frozen waves, found no imaginary mode at its own wavevectors.", "The remaining notes are on the crystal's structure and ground state.", "The crystal lies 14 meV per atom above another structure of this formula, one built by analogy with a form of Co₂Mn₃O₈, in space group Pmn2_1."]}, "run_times": {"this_property": ["Drawing of randomly displaced supercells: 2 s on 4 vCPUs (AMD EPYC).", "r²SCAN+U single point, 58 runs (spin-polarised): from 22 s (104 atoms, 6 k-points) to 2.2 min (130 atoms, 12 k-points) on 16 vCPUs (AMD EPYC), summing to 54 min.", "PBEsol+U single point, 2 runs (26 atoms, spin-polarised): 18 s (48 k-points) and 56 s (196 k-points) on 4 vCPUs (AMD EPYC).", "PBEsol+U relaxation (26 atoms, 100 k-points, spin-polarised, 6 steps): 21 s on 16 vCPUs (AMD EPYC).", "PBEsol+U single point with band energies, 2 runs (26 atoms, 196 k-points, spin-polarised): 21 s (bands at 19 k-points) and 34 s (bands at 61 k-points) on 16 vCPUs (AMD EPYC).", "PBEsol+U DFPT permittivity and Born charges with their ground state (26 atoms, 108 k-points, further k-points of its own for the field's response, spin-polarised): 83 s on 16 vCPUs (AMD EPYC).", "phono3py and FourPhonon, phonon Boltzmann transport with three-phonon scattering and randomly sampled four-phonon processes, after a fit of force constants to given forces (26 atoms, 245 three-phonon q-points): 5.0 min on 16 vCPUs (Intel Xeon).", "Together these used 17 vCPU-hours."]}}